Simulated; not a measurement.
{"series": "Loss of I from ZrI3Z as a radical, in the gas", "what_changes": "the ligand Z, which stays", "about": "These values are gathered from the members' own records, and the series may have further members that aren't given here. A pair of members is compared in the methods that have both. The methods disagree on it if two put it in opposite orders, each by more than any stated margin, and it's otherwise too close to tell if one is within that margin. Signs are counted likewise. A percentage is null where the mean size is within the margin. Agreement between methods doesn't show that they're right.", "quantities": [{"quantity": "the reaction's enthalpy at 298 K, in kJ/mol", "methods_and_checks": ["Single points, in Gaussian bases, on PBE0-D3(BJ) structures, with shared vibrational and spin–orbit terms. CCSD(T) is in a triple-zeta basis, with MP2's correction to quadruple zeta. A member may never have been made. The check that follows covers only the members that are marked as within it. On 30 measured transition metals' bond enthalpies (nearly all to F, Cl or methyl, and none of them to Zr or Hf), ωB97M-V is off by a mean of 18 kJ/mol (4.8%), and passes the marks that were set beforehand."], "members": [{"member": "ZrCpI3 (Z = Cp)", "ωB97M-V": 293.4, "PBE0-D3(BJ)": 310.5, "r²SCAN-D4": 308.7, "ωB97M(2)": 316.5, "CCSD(T)": 315.8}, {"member": "Zr(MeCp)I3 (Z = MeCp, methylcyclopentadienyl)", "ωB97M-V": 296.2, "PBE0-D3(BJ)": 313.0, "r²SCAN-D4": 310.4, "ωB97M(2)": 319.1, "CCSD(T)": 318.4}, {"member": "ZrI4 (Z = I)", "ωB97M-V": 305.9, "PBE0-D3(BJ)": 327.2, "r²SCAN-D4": 328.3, "ωB97M(2)": 331.2, "CCSD(T)": 330.3}], "agreement": {"margin": 4.0, "all methods": {"on_each_member's_sign": {"agree": 3, "disagree": 0}, "on_each_pair's_order": {"agree": 2, "disagree": 0, "too_close_to_tell": 1}}, "PBE0-D3(BJ) against ωB97M-V": {"on_each_member's_sign": {"agree": 3, "disagree": 0}, "on_each_pair's_order": {"agree": 2, "disagree": 0, "too_close_to_tell": 1}, "mean_difference": 18.4, "mean_absolute_difference_as_percent_of_the_mean_size": 6.2, "mean_absolute_difference_in_changes_between_members_as_percent_of_their_mean_size": 36.0}, "r²SCAN-D4 against ωB97M-V": {"on_each_member's_sign": {"agree": 3, "disagree": 0}, "on_each_pair's_order": {"agree": 2, "disagree": 0, "too_close_to_tell": 1}, "mean_difference": 17.3, "mean_absolute_difference_as_percent_of_the_mean_size": 5.8, "mean_absolute_difference_in_changes_between_members_as_percent_of_their_mean_size": 65.6}, "ωB97M(2) against ωB97M-V": {"on_each_member's_sign": {"agree": 3, "disagree": 0}, "on_each_pair's_order": {"agree": 2, "disagree": 0, "too_close_to_tell": 1}, "mean_difference": 23.8, "mean_absolute_difference_as_percent_of_the_mean_size": 8.0, "mean_absolute_difference_in_changes_between_members_as_percent_of_their_mean_size": 19.2}, "CCSD(T) against ωB97M-V": {"on_each_member's_sign": {"agree": 3, "disagree": 0}, "on_each_pair's_order": {"agree": 2, "disagree": 0, "too_close_to_tell": 1}, "mean_difference": 23.0, "mean_absolute_difference_as_percent_of_the_mean_size": 7.7, "mean_absolute_difference_in_changes_between_members_as_percent_of_their_mean_size": 17.6}}}, {"quantity": "the length of the bond that breaks, in Å", "methods_and_checks": ["Relaxed in PBE0-D3(BJ), in the DFT code. On 33 measured gas-phase bond lengths, PBE0-D3(BJ) is off by a mean of 0.009 Å (0.5%), and passes the marks that were set beforehand."], "members": [{"member": "ZrCpI3 (Z = Cp)", "PBE0-D3(BJ)": 2.725}, {"member": "Zr(MeCp)I3 (Z = MeCp, methylcyclopentadienyl)", "PBE0-D3(BJ)": 2.731}, {"member": "ZrI4 (Z = I)", "PBE0-D3(BJ)": 2.676}]}]}